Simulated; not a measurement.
{"property": "capture of carriers at a defect's level", "host": "α-Al₂O₃", "formula": "Al2O3", "space_group": "R-3c", "defect": "C on a site of Al next to C on a site of Al", "symbol": "C_Al–C_Al", "level": "(+3/+2)", "series": ["Capture at the levels of C_Al–C_Al in α-Al₂O₃", "Capture at the (+3/+2) level of C_Al in α-Al₂O₃, alone and with a neighbouring defect"], "method": "Every value is calculated by DFT, and not measured, in our plane-wave PAW DFT code. Each is under its method's name: the screened hybrid HSE06; DD-r²SCAN, which is r²SCAN with a share of 1/ε∞ = 0.322 of unscreened exact exchange; the middle-range hybrid HISS; or plain r²SCAN, whose gap is too narrow. The cell has 190 sites, on r²SCAN's lattice, with one mean-value k-point and smooth cutoffs centred on 510 eV (HSE06 and HISS) and 540 eV (DD-r²SCAN and r²SCAN). Each charge's start came from a search of many sites, shapes and spins in r²SCAN and HSE06, on an earlier build. HSE06 relaxed those starts. To find two states that a downhill path joins, one charge's structure is then given the other charge and relaxed. Each method relaxed both states at those spins, and followed each along the line through the minima, with closed shells kept unpolarised. Lower electronic states were searched for at both minima's structures, and not at the other points. The points take a looser SCF tolerance than the default, which moved a test's energy by under 0.2 meV. Where the carrier leaves its orbital on the defect, the difference of the two curves is extended as a straight line. Levels have Kumagai and Oba's correction (Phys. Rev. B 89, 195205), and count from that method's own band edges. The ions beyond the cell are added, as a second vibration that a point charge displaces, to the relaxation energies, Huang–Rhys factors, light, barriers and cross-sections. Cross-sections follow Alkauskas, Yan and Van de Walle (Phys. Rev. B 90, 075202), on each method's anharmonic curves. All take HSE06's electron–phonon coupling with the bands within 26 meV of the edge, uncorrected for the cell's charge, and a point charge's Sommerfeld factor at HSE06's harmonic mean mass. That analysis is by our own code. There is no spin–orbit coupling, dispersion term, vibrational entropy or narrowing of the gap by vibrations.", "lab_check": {"result": "This kind missed most of the marks that were set before it was compared with measurements. Only its levels passed. The figures are HSE06's, mostly for Si, Ge and GaN, and no gate oxide or silicon nitride was checked.", "levels": "Passed in HSE06 and DD-r²SCAN, and missed in the other two. 55 of 57 were found, and missed by 0.13 eV on average (10% of the gap), and by up to 0.67. DD-r²SCAN's missed by 0.13, HISS's by 0.18 and r²SCAN's by 0.28. Differences within a host missed by 0.14 eV, which is 90% of their mean size, though those over 0.2 eV had the right sign in 93% of pairs. The only three in oxides (Ga₂O₃ and ZnO) were all about 0.4 eV too shallow (34 to 71% of their depth). HSE06's gaps of GaN and AlN are 8% too narrow, and the other hybrids' 5 to 16% too wide. Oxides' gaps may be further off.", "relaxation_energies": "Missed. 20 were too large by 0.17 eV on average (53% of the measured mean), as an offset and not a factor, and the other hybrids' were larger still. In GaN about 0.07 eV of that comes from how the measured ones are defined. Changes within a host were good to 28%, and those over 0.1 eV had the right sign in 96% of pairs. Ten phonon energies were 37% too low, largely as they leave out the ions beyond the cell.", "light": "Missed. All 16 energies were too low, by 0.45 eV on average (17%; DD-r²SCAN's missed by 12% and HISS's by 11%) and by up to 1.3 in ZnO, though changes over 0.2 eV within a host all had the right sign. Ten widths in GaN were within 11% on average, but their order was unreliable.", "cross_sections": "Missed badly. 30 of 44 got a value. The 16 that release under three times their relaxation energy were off by a median factor of 10, and by up to 10⁵. The other 14 were off by a median factor of about 6,000, and by up to 10¹⁰ or more, nearly all too low, as were all 7 at attractive centres.", "barriers": "Missed. The cross-sections' own had a value for only 11, which missed by 0.02 eV on average, or as much as their size. Of the 16 classical barriers on the curves, 8 were under 0.1 eV, and the rest were 0.12 to 2.3 eV. So a high barrier or a small cross-section here doesn't show that the real capture is slow."}, "known_error": "A random sample, of 69 levels of 25 defects, was repeated in HSE06 in a cell about twice as large, at one k-point. In gaps over 2 eV the levels moved by 0.3% of the gap on average, the relaxation energies by 1.5% of their mean and the barriers by 5% of theirs. In narrower gaps those were 1.3%, 7% and 27%, the last mostly in a few cases. Cross-sections typically moved under twofold, but at worst by over 10⁵ (in Ge). By the later, fuller set of those repeats, about one in nine distances between the minima, and one in seven Huang–Rhys factors, moved by 10% or more. Searching 26 crossings in all coordinates changed their barriers by about 20% of their mean, and lowered 5 by over 0.1 eV. In a small cell, VASP's HSE06 repeated 172 sums of the two relaxation energies to 0.3% of their mean in the wider gaps, and to 0.5% in the narrower. In one more it ended in another electronic state, and was 55% higher. A barrier that rests on an extended curve is rough. Searching 61 defects again, with three times the random moves, found a lower state at 7 of their 183 stable charges (4%).", "definitions": "Q is the mass-weighted distance along the straight line from the higher charge's minimum (x = 0) to the lower's (x = 1). A charge's relaxation energy is its energy at the other's structure above its own minimum. Its phonon energy is from the cell's curvature along Q about that minimum, and its Huang–Rhys factor counts the phonons in its relaxation. A barrier on the curves is the least classical energy at which the two states meet, with the carrier at its band's edge. Tunnelling or a crossing off the line can make a real activation energy far lower, and a repulsive centre's field adds to it. Marcus's is (released − λ)²/4λ, for the mean relaxation energy λ, where the two are within twofold. A capture is inverted if it releases more than the final charge's relaxation energy. Light's energies are vertical ones, between the level and that band's edge. They're given where they lie in the gap and both charges keep the carrier on the defect, and don't show that it glows. A width is at half height, for a Gaussian. It takes one vibration along the line for all those in the cell, and so is narrower than they would give wherever soft and stiff ones both take part. A cross-section is for direct capture by many phonons alone, into one final structure, and is the coefficient over √(3kT/m), with the density-of-states mass. It leaves out capture through excited or hydrogen-like states, other vibrations, Auger capture and light, so a real one can be far larger. The carrier is taken to be in its band, though many oxides trap holes by themselves. A host's atom between the sites, with an empty site beside it, has sometimes just swung aside by about 1 Å, with its bonds whole. A small v is a vacancy.", "notes_with_values_in_HSE06_unless_they_name_another_method": ["Some of these results are doubtful; see the notes after them."], "band_gap_eV": {"HSE06": 8.11, "DD-r²SCAN": 10.15, "HISS": 9.45, "r²SCAN": 7.15}, "level_above_valence_band_eV": {"HSE06": 0.27, "DD-r²SCAN": 1.36, "HISS": 0.8, "r²SCAN": -0.31}, "distance_between_the_minima_u½Å": {"HSE06": 1.57, "DD-r²SCAN": 1.67, "HISS": 1.67, "r²SCAN": 0.76}, "longest_move_of_an_atom_Å": {"HSE06": 0.15, "DD-r²SCAN": 0.17, "HISS": 0.17, "r²SCAN": 0.05}, "part_of_each_relaxation_energy_from_ions_beyond_the_cell_eV": 0.39, "states": [{"charge": 3, "net_spin_μB": 1, "structure_in_HSE06": "One C lies 0.89 Å from a 6-fold site of Al, with 3 O at 1.26 to 1.31 Å. One C lies 0.85 Å from a 6-fold site of Al, with 3 O at 1.26 to 1.31 Å. Those two atoms are 3.55 Å apart.", "relaxation_is_a_rough_one_from_an_extended_curve_in": "HISS", "relaxation_energy_eV": {"HSE06": 1.06, "DD-r²SCAN": 1.56, "HISS": 1.57, "r²SCAN": 0.59}, "phonon_energy_meV": {"HSE06": 56, "DD-r²SCAN": 59, "HISS": 60, "r²SCAN": 56}, "Huang_Rhys_factor": {"HSE06": 16.0, "DD-r²SCAN": 23.0, "HISS": 23.0, "r²SCAN": 7.1}}, {"charge": 2, "net_spin_μB": 0, "structure_in_HSE06": "One C lies 0.88 Å from a 6-fold site of Al, with 3 O at 1.26 to 1.31 Å. One C lies 0.88 Å from a 6-fold site of Al, with 3 O at 1.26 to 1.31 Å. Those two atoms are 3.57 Å apart.", "relaxation_energy_eV": {"HSE06": 1.51, "DD-r²SCAN": 1.69, "HISS": 1.69, "r²SCAN": 0.7}, "phonon_energy_meV": {"HSE06": 63, "DD-r²SCAN": 65, "HISS": 65, "r²SCAN": 67}, "Huang_Rhys_factor": {"HSE06": 21.0, "DD-r²SCAN": 24.0, "HISS": 24.0, "r²SCAN": 8.2}}], "electron_capture": {"reaction": "C_Al–C_Al(+3) + e⁻ → C_Al–C_Al(+2)", "centre": "attractive", "energy_released_eV": {"HSE06": 7.84, "DD-r²SCAN": 8.79, "HISS": 8.64, "r²SCAN": 7.46}, "barrier_on_the_curves_eV": {"HSE06": "over 2.5", "DD-r²SCAN": "over 2.5", "HISS": "over 2.5", "r²SCAN": "over 2.5"}, "Marcus's_barrier_eV": {"HSE06": "over 2.5", "DD-r²SCAN": "over 2.5", "HISS": "over 2.5", "r²SCAN": "over 2.5"}, "emitted_light_eV": {"HSE06": 6.33, "DD-r²SCAN": 7.1, "HISS": 6.95, "r²SCAN": 6.76}, "its_width_at_0_K_eV": {"HSE06": 0.79, "DD-r²SCAN": 0.82, "HISS": 0.82, "r²SCAN": 0.61}, "doubts_on_the_cross_section": "In HSE06 the capture releases over three times its relaxation energy, where one vibration gives far too little, and other routes usually take over. The coupling along the line is very weak, as it is where symmetry forbids it, so other vibrations, or a band just past the edge, may carry the capture. An attractive centre often captures much faster through its hydrogen-like states.", "direct_multiphonon_cross_section_at_300_K_cm²": {"HSE06": "under 1e-24", "DD-r²SCAN": "under 1e-24", "HISS": "under 1e-24", "r²SCAN": "under 1e-24"}, "in_HSE06": {"coupling_eV_per_u½Å": 0.0032, "coupling_taken_at": "C_Al–C_Al(+3)", "Sommerfeld_factor_at_300_K": 30.0}}, "hole_capture": {"reaction": "C_Al–C_Al(+2) + h⁺ → C_Al–C_Al(+3)", "centre": "repulsive", "energy_released_eV": {"HSE06": 0.27, "DD-r²SCAN": 1.36, "HISS": 0.8, "r²SCAN": -0.31}, "barrier_on_the_curves_eV": {"DD-r²SCAN": 0.01}, "Marcus's_barrier_eV": {"HSE06": 0.2, "DD-r²SCAN": 0.01, "HISS": 0.11, "r²SCAN": 0.35}, "absorbed_light_that_frees_the_carrier_eV": {"HSE06": 1.78, "DD-r²SCAN": 3.05, "HISS": 2.5, "r²SCAN": 0.39}, "doubts_on_the_cross_section": "A point charge overstates the repulsion of so heavy or weakly screened a carrier.", "direct_multiphonon_cross_section_at_300_K_cm²": {"HSE06": 4.6e-23, "DD-r²SCAN": 4e-20, "HISS": 2.3e-21, "r²SCAN": "under 1e-24"}, "its_range_among_the_hybrids_in_decades": 2.9, "in_HSE06": {"coupling_eV_per_u½Å": 0.036, "coupling_taken_at": "C_Al–C_Al(+3)", "Sommerfeld_factor_at_300_K": 5.9e-06, "coefficient_at_300_K_cm³_per_s": 3.7e-16, "cross_section_cm²": {"150 K": "under 1e-24", "450 K": 1e-21}, "its_activation_energy_near_300_K_eV": 0.2}}, "agreement_between_methods": {"the_level_lies": {"in the gap's lower half": "HSE06, DD-r²SCAN and HISS", "outside the gap": "r²SCAN"}, "the_lower_barrier_on_the_curves_is": {"the hole's": "HSE06, DD-r²SCAN, HISS and r²SCAN"}, "the_electron's_capture_is": {"inverted": "HSE06, DD-r²SCAN, HISS and r²SCAN"}, "the_hole's_capture_is": {"not inverted": "HSE06, DD-r²SCAN, HISS and r²SCAN"}, "range_of_λ_among_the_hybrids_as_percent_of_its_mean": 23}, "atoms_in_HSE06": {"orbital_that_takes_the_carrier": "By Löwdin's projections at x = 0.5 and one k-point, which can make like atoms differ, it has 65% on O10 (mostly p) and 13% on O12 (mostly p), and 17% on the half of the atoms that is furthest from the defect.", "bonds_and_near_distances_that_change_most_Å_from_+3_to_+2": ["Al2–O10 1.991 → 1.851", "O10–Al1 1.904 → 1.773", "Al1–O11 1.902 → 2.021", "Al3–O14 1.863 → 1.955", "Al4–O12 2.046 → 1.959", "Al3–O10 1.890 → 1.805"], "columns": "atom | place at x = 0, in Å from the defect's middle | move to x = 1, in Å | moments at x = 0 and 1, in μB | Bader charges likewise", "nearest_atoms": ["C1 | 0.00 -1.38 1.11 | 0.00 -0.01 -0.01 | 0.00 0.00 | 2.39 2.39", "C2 | 0.00 1.38 -1.11 | 0.01 0.00 -0.03 | 0.00 0.00 | 2.38 2.39", "O1 | 0.63 0.30 -1.22 | 0.01 -0.01 -0.01 | 0.00 0.00 | -1.38 -1.38", "O2 | -0.62 -0.29 1.19 | 0.00 -0.01 -0.01 | 0.00 0.00 | -1.38 -1.38", "O3 | 1.30 -1.39 1.09 | 0.00 -0.01 -0.01 | 0.00 0.00 | -1.41 -1.41", "O4 | -1.30 1.40 -1.06 | 0.01 0.00 -0.06 | 0.01 0.00 | -1.41 -1.41", "O5 | -0.65 -2.52 1.11 | 0.00 -0.01 -0.01 | 0.00 0.00 | -1.42 -1.42", "O6 | 0.64 2.53 -1.08 | 0.02 -0.01 -0.07 | 0.01 0.00 | -1.41 -1.42", "O7 | 1.48 1.41 1.22 | 0.05 -0.02 -0.02 | 0.03 0.00 | -1.68 -1.70", "O8 | 0.77 -2.66 -1.24 | 0.00 0.00 0.00 | 0.00 0.00 | -1.70 -1.70", "O9 | -1.52 -1.39 -1.23 | 0.00 0.00 0.00 | 0.00 0.00 | -1.70 -1.70", "O10 | -0.81 2.71 1.25 | 0.04 -0.05 -0.05 | 0.72 0.00 | -1.06 -1.70", "Al1 | -2.40 2.80 0.22 | 0.11 -0.01 0.09 | 0.01 0.00 | 2.59 2.59", "Al2 | 0.12 1.42 2.45 | -0.05 0.05 -0.11 | 0.01 0.00 | 2.59 2.59", "O11 | -3.74 2.70 -1.13 | 0.02 0.01 0.02 | 0.00 0.00 | -1.72 -1.72", "Al3 | 0.05 4.23 1.97 | -0.06 -0.10 -0.04 | 0.01 0.00 | 2.59 2.59", "O12 | -1.45 4.10 3.19 | -0.01 0.05 0.08 | 0.12 0.00 | -1.63 -1.72", "O13 | 1.47 -4.15 -3.30 | 0.00 0.00 0.00 | 0.00 0.00 | -1.72 -1.72", "O14 | 0.74 5.41 3.23 | -0.02 -0.01 -0.01 | 0.00 0.00 | -1.72 -1.72", "Al4 | 0.03 4.12 4.59 | -0.02 0.01 -0.03 | 0.00 0.00 | 2.59 2.59"]}, "curves_in_HSE06": {"columns": "x | Q in u½Å | the cell's energy in eV above its own minimum, of C_Al–C_Al(+3) | of C_Al–C_Al(+2). Brackets mark a point that the curve leaves out, as one charge's electrons are changing their state there or before it, and a dash one that wasn't obtained.", "points": ["-1.64 | -2.57 | 2.604 | 7.279", "-1.21 | -1.89 | 1.402 | 5.153", "-0.79 | -1.25 | 0.603 | 3.455", "-0.39 | -0.62 | 0.146 | 2.114", "0.00 | 0.00 | 0.000 | 1.110", "0.25 | 0.39 | 0.057 | 0.632", "0.50 | 0.78 | 0.223 | 0.285", "0.75 | 1.18 | 0.466 | 0.072", "1.00 | 1.57 | (0.667) | 0.000", "1.35 | 2.12 | (0.883) | 0.146", "1.70 | 2.67 | (1.323) | 0.609", "2.06 | 3.23 | – | 1.411", "2.42 | 3.80 | – | 2.613"]}, "host_crystal": {"primitive_cell_Å": ["-4.7596 0.0000 0.0000", "2.3798 -4.1219 0.0000", "-2.3798 1.3740 4.3321"], "supercell_matrix": [[-2, -3, -1], [0, 2, -1], [3, 0, -1]], "nearest_image_Å": 12.7, "means_over_directions_in_r²SCAN": {"optical_permittivity": 3.1, "static_permittivity": 10.1, "mean_longitudinal_optical_phonon_meV": 108}, "masses_of_one_band_and_valley_in_HSE06": {"electron": {"density_of_states": 0.38, "harmonic_mean": 0.38}, "hole": {"density_of_states": 2.1, "harmonic_mean": 0.9}}}, "notes_on_the_results": {"notes_with_values_in_HSE06_unless_they_name_another_method": ["In HSE06 the carrier changes its orbital on the defect between the minima. The curves keep to one orbital, so barriers beyond that change are less sure.", "In r²SCAN the level lies outside the gap, so one of the two charges would give up its carrier to a band."]}, "run_times": ["HSE06 relaxation and search for lower electronic states in our DFT code, 3 runs (190 atoms): 20 to 24 s each on one H100.", "HSE06 in our DFT code: both charges' relaxations, the points of both curves, and the searches for lower electronic states (190 atoms): 184 s on one H100.", "HSE06 relaxation of the perfect supercell, and band edges in the primitive cell, in our DFT code (190 atoms): 22 s on one H200.", "HSE06 electron–phonon couplings with the band edges in our DFT code (190 atoms): 107 s on one H100.", "DD-r²SCAN in our DFT code: both charges' relaxations, the points of both curves, and the searches for lower electronic states (190 atoms): 263 s on one H100.", "DD-r²SCAN relaxation of the perfect supercell, and band edges in the primitive cell, in our DFT code (190 atoms): 14 s on one H200.", "HISS in our DFT code: both charges' relaxations, the points of both curves, and the searches for lower electronic states (190 atoms): 303 s on one H100.", "HISS relaxation of the perfect supercell, and band edges in the primitive cell, in our DFT code (190 atoms): 28 s on one H200.", "r²SCAN in our DFT code: both charges' relaxations, the points of both curves, and the searches for lower electronic states (190 atoms): 752 s on 32 vCPUs (Intel Xeon 6975P-C).", "r²SCAN relaxation of the perfect supercell, and band edges in the primitive cell, in our DFT code (190 atoms): 12 s on 32 vCPUs (AMD EPYC)."]}